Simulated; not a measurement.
{"formula": "ZnMn5Cl12", "space_group": "C2/m", "property": "band gap", "method": {"name": "HSE06, without phonons or spin–orbit coupling", "program": "dft"}, "notes": ["Whether the gap is direct is left open, since the calculated cell is nearly 3 copies of a smaller one, whose bands it folds together.", "Excitations within a partly filled d shell can absorb light far below this gap.", "The remaining notes are on the crystal's structure and ground state.", "r²SCAN+U+rVV10 can choose the wrong magnetic order, or give one to a crystal that really has none."], "caution": "The crystal's structure or ground state is in some doubt; see the notes after the results.", "values": {"band_gap_eV": 4.58, "gap_type": null, "least_direct_gap_eV": null, "sizes_of_the_largest_moments_within_atomic_spheres_μB": {"Mn": 4.51}}, "structure": {"cell": {"a": 6.347, "b": 10.994, "c": 11.812, "beta": 79.68}, "sites": [["Zn", "2a", 0, 0, 0], ["Mn", "2d", 0, 0.5, 0.5], ["Mn", "4g", 0, 0.3333, 0], ["Mn", "4h", 0, 0.1667, 0.5], ["Cl", "4i", 0.2072, 0, 0.3793], ["Cl", "4i", 0.3635, 0, 0.8821], ["Cl", "8j", 0.1228, 0.1621, 0.1179], ["Cl", "8j", 0.2068, 0.3332, 0.3792]], "relaxed_in": "r²SCAN+U+rVV10 (U = 1.7 eV on Mn)", "starting_structure": "a guess, made by putting other elements into another crystal's structure, and relaxing or resizing it with learned potentials"}, "ground_state": {"method": "r²SCAN+U+rVV10", "program": "dft", "energy_above_hull_meV_per_atom": 5, "band_gap_eV": 3.78, "magnetic_order": "ferrimagnetic", "kind_of_order_is_decided_in_this_method": false}, "notes_on_the_results": {"notes": ["The remaining notes are on the crystal's structure and ground state.", "The magnetic order is undecided, since the lowest states are too close to rank with confidence.", "The gap depends on the order: in r²SCAN+U+rVV10 and on the same k-points, another state, with opposed spins and no net moment, has a gap that is 0.40 eV wider."], "on_the_method": {"known_error": "We have no test on such salts of divalent manganese, and in our tests on ten ionic halides without moments, to which it gave 4 to 6 eV, HSE06 was 1.1 to 2.6 eV narrower than the measured band gap."}}, "run_times": {"this_property": ["HSE06 single point with band energies (18 atoms, 12 k-points, bands at 7 k-points, spin-polarised): 47 s on 16 vCPUs (Intel Xeon)."]}}